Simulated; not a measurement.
{"formula": "Ta4NiP", "space_group": "P4/mcc", "property": "phonon-limited electrical resistivity", "method": {"name": "Harmonic phonons and their coupling to the electrons by linear response in PBEsol, with spin–orbit coupling, and then the Boltzmann equation, whose result our own script scales to the converged plasma energy", "program": "dft", "known_error": "In our tests on 16 heavy metals it gave 0.6 to 1.3 times the measured resistivities, and typically 0.85 times."}, "notes": ["The mesh of phonons stands for a supercell 12 Å wide. The electrons' smearing of 0.4 eV, with which the phonons were calculated, can hide a weak charge-density wave. For the sums over the Fermi surface, the phonons and their coupling were interpolated onto a much denser mesh.", "The resistivity that is given without an axis is the inverse of the conductivity's mean over directions, the mean free path is a mean too, and the plasma energy a root mean square.", "In our tests on 19 superconductors, which were without spin–orbit coupling, λ in PBEsol missed the value inferred from experiment by a factor of 1.4 on average.", "It's in PBEsol since we don't run r²SCAN's linear response with spin–orbit coupling.", "The remaining notes are on the crystal's structure and ground state.", "A real form can lie above another if it is made at high pressure or temperature. DFT can also misrank two forms, as r²SCAN puts rutile above anatase, and hcp Co above bcc."], "caution": "Some of these results are doubtful; see the notes after them.", "structure": {"cell": {"a": 6.13, "c": 4.923}, "sites": [["Ta", "8m", 0.1612, 0.3365, 0], ["Ni", "2a", 0, 0, 0.25], ["P", "2c", 0.5, 0.5, 0.25]], "relaxed_in": "r²SCAN", "starting_structure": "a calculated one from the Materials Project"}, "values": {"resistivity_300K_microohm_cm": 80, "resistivity_by_axis_300K_microohm_cm": {"a": 100, "c": 57}, "resistivity_rise_300K_percent_per_K": 0.37, "resistivity_77K_microohm_cm": 13, "resistivity_of_8nm_wire_along_best_of_three_axes_300K_microohm_cm": 66, "current_weighted_mean_free_path_300K_nm": 2.4, "drude_lifetime_300K_fs": 7.6, "electronic_thermal_conductivity_by_wiedemann_franz_300K_W_per_m_K": 9.2, "plasma_energy_eV": 2.8, "plasma_energy_by_axis_eV": {"a": 2.5, "c": 3.4}, "root_mean_square_fermi_speed_1e6_m_per_s": 0.24, "states_of_both_spins_at_fermi_level_per_eV_per_atom": 0.81, "electron_phonon_coupling_lambda": 0.55, "transport_electron_phonon_coupling": 0.57, "phonon_energy_below_which_half_of_the_transport_coupling_lies_meV": 15, "phonon_energy_below_which_half_of_the_resistivity_at_77K_lies_meV": 14}, "ground_state": {"method": "r²SCAN", "program": "dft", "energy_above_hull_meV_per_atom": 129, "magnetic_order": "none"}, "notes_on_the_results": {"notes": ["The values aren't for the structure given, but for the one to which it relaxes again in PBEsol without spin–orbit coupling, where its volume is 1.5% smaller.", "The density of states is averaged over much less than 0.1 eV, and a mean over that range differs from it.", "In μΩ cm, the resistivity is 1207 times the transport coupling, λ_tr, over the square of the plasma energy in eV, times 0.95 for how fully 300 K excites the phonons, and times 0.98 for the rest: the current favours the states that scatter least, and the bands change within kT of the Fermi level. The rise with temperature and the value at 77 K are by Ziman's formula, which at 77 K lay 10 to 80% above the full Boltzmann equation in our tests.", "The mean free path is so short that a real crystal's resistivity would begin to saturate, below the value given. The wire is a square one along c, the best of three directions at right angles, whose walls scatter every electron diffusely. Wires in other directions may differ: in our two tests on cubic metals, they gave up to 7% more in NiAl, and about twice as much in ReO₃.", "The mean free path isn't scaled to the converged plasma energy, and its convergence with the mesh for the Fermi surface wasn't checked. With an eighth of the points on the mesh for the Fermi surface, the resistivity comes out within 1%, and the wire's differs by under 1%. The full mesh's density of states is within 3% of the converged one. The phonons' own mesh wasn't refined. At q = (0.5, 0, 0) and q = (0.5, 0, 0.5) in the reciprocal axes of the cell that is given, where a distortion would double the primitive cell, the phonons are merely interpolated, so an instability there could be missed.", "The remaining notes are on the crystal's structure and ground state.", "The crystal lies 129 meV per atom above another structure of this formula, one from our own calculations in space group P4/nbm."]}, "run_times": {"this_property": ["PBEsol single point, 2 runs (12 atoms): 8 s (48 k-points) and 11 s (448 k-points) on 4 vCPUs (Intel Xeon).", "PBEsol relaxation (12 atoms, 200 k-points, 6 steps): 18 s on 4 vCPUs (Intel Xeon).", "PBEsol+SOC DFPT electron–phonon coupling with its ground state, Boltzmann resistivity and Eliashberg equations (12 atoms, 216 k-points, 8-point q-mesh, 4,096-point fine k- and q-mesh): 3.8 h on 60 vCPUs (Intel Xeon).", "Together these used 229 vCPU-hours."]}}